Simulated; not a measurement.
{"formula": "BaSrF2", "space_group": "R-3m", "property": "Bader charges", "method": {"name": "r²SCAN, with Bader's analysis of the density", "program": "our DFT code", "known_error": "In our tests on over 100 crystals, our DFT code's and VASP's mean charges of an element differed by 0.01 e in the median, and by about 0.3 e at most, in perchlorates, where our DFT code's match a calculation with all the electrons."}, "notes": ["A Bader charge is not an oxidation state: in a salt it's usually smaller, and in an alloy it also counts how the atoms share the space.", "Our own script averages the atoms' charges, and gives any maximum of the density on a bond between two like atoms of a non-metal or metalloid to those atoms.", "Electrons between the atoms, as in an electride, count as an atom's unless the density has a maximum there."], "caution": "Some of these results are doubtful; see the notes after them.", "values": {"mean_charges_e": {"Ba": 1.45, "Sr": null, "F": -0.9}, "mean_basin_volumes_Å3": {"Ba": 30.3, "Sr": 38.6, "F": 17.2}, "electrons_outside_the_atoms_per_formula_unit": null}, "structure": {"cell": {"a": 4.45, "c": 19.871}, "sites": [["Ba", "3a", 0, 0, 0], ["Sr", "3b", 0, 0, 0.5], ["F", "6c", 0, 0, 0.3776]], "relaxed_in": "r²SCAN", "starting_structure": "a calculated one from the Alexandria database"}, "ground_state": {"method": "r²SCAN", "program": "our DFT code", "energy_above_hull_meV_per_atom": 79, "magnetic_order": "none"}, "notes_on_the_results": {"notes": ["The density has maxima away from the nuclei, whose 0.41 electrons per formula unit belong to no atom.", "Some are so faint that a small change of the density could remove them. Sr has +0.77 e with them and about +0.59 without, so its charge is not settled.", "The basins leave out 9% of the cell, where the density is under 0.001 electrons per bohr³ or belongs to no atom."]}, "run_times": {"this_property": ["Our DFT code, r²SCAN single point with Bader charges (4 atoms, 2,048 k-points): 23 s on 4 vCPUs (AMD EPYC)."]}}